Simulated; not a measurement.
{"formula": "AuCN", "space_group": "P6mm", "property": "second-order optical susceptibility", "method": {"name": "r²SCAN perturbation theory to third order, for the electrons at low frequency with the ions held, on the structure from r²SCAN+rVV10", "program": "The DFT code, with our own scripts for the figures over directions", "known_error": "In our tests on CdTe, ZnGeP₂, GaAs and ZnO, whose gaps in r²SCAN are under 1.5 eV, the largest entries were 1.2, 1.2, 1.35 and 3.2 times those measured with infrared light (ZnO's by Zu et al., arXiv:2304.14532), and a smaller entry was far rougher."}, "notes": ["The response has local fields but no excitons, and keeps r²SCAN's own gap, which is about 1.8 eV on its k-mesh, though a mesh can miss the band edges.", "d is half of χ⁽²⁾, in Voigt's notation with x along a and z along c. Symmetry, and Kleinman's at low frequency, gives the entries that aren't listed, and all change sign in the inverted crystal.", "A powder's d is Kurtz and Perry's root mean square over orientations, which ignores phase matching. The largest d is a size, without its sign.", "Miller's ratio is the powder's d over the cube of the mean linear susceptibility.", "The CN groups are held in one orientation here. In a real crystal such groups often turn or are disordered, which can average their share of the effect away.", "The values leave out spin–orbit coupling.", "The remaining notes are on the crystal's structure and ground state.", "With spin–orbit coupling a gap in r²SCAN+rVV10 is usually too narrow, so it needn't be nearer the real one than the gap without."], "caution": "The crystal's structure or ground state is in some doubt; see the notes after the results.", "structure": {"cell": {"a": 3.325, "c": 5.073}, "sites": [["Au", "1a", 0, 0, 0], ["C", "1a", 0, 0, 0.3804], ["N", "1a", 0, 0, 0.6082]], "relaxed_in": "r²SCAN+rVV10", "starting_structure": "a calculated one from the Materials Project"}, "values": {"powder_d_pm_per_V": 12.6, "largest_d_with_pump_and_harmonic_polarised_alike_pm_per_V": 14.8, "light_polarised_for_that_d": "at θ = 55° from z, at any φ", "d_pm_per_V": {"d31": 12.8, "d33": -0.16}, "refractive_indices_for_light_polarised": {"across c": 2.5, "along c": 2.51}, "miller_ratio_pm_per_V": 0.086}, "ground_state": {"method": "r²SCAN+rVV10", "program": "dft", "energy_above_hull_meV_per_atom": 396, "magnetic_order": "none"}, "notes_on_the_results": {"notes": ["The remaining notes are on the crystal's structure and ground state.", "At its size, the gap in r²SCAN+rVV10 is typically 20 to 40% too narrow, by our tests, and can be under half the real one."]}, "run_times": {"this_property": ["r²SCAN DFPT Raman tensors and χ⁽²⁾ with their ground state (3 atoms, 245 k-points, 2,816-point k-mesh for the density and further k-points of its own for the field's response): 36 s on 16 vCPUs (AMD EPYC)."]}}